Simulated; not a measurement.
{"formula": "SnS2", "space_group": "R-3m", "property": "point defect", "of": {"defect": "Sm on Sn's site", "site": ["Sn", "6c", 0, 0, 0.4445]}, "method": {"name": "HSE06 supercell at one k-point, with the atoms held where r²SCAN+rVV10 left them after a search in PBEsol, and corrected for its size, with the 4f electrons of Sm held in the core, as many as Sm³⁺ has", "program": "VASP 6.6.1, with our DFT code for the band gap and the permittivities, and pydefect 0.10.1 for the correction", "known_error": "This sort of defect wasn't checked systematically, but donors' levels deeper than 0.1 eV were 0.3 eV from measured ones on average, and anion vacancies' 0.5 eV; any level at which the 4f shell of Sm gains or loses an electron is missing, and so is any charge that needs one; it binds localised holes less deeply than our study in r²SCAN, by up to 2 eV in the widest gaps."}, "notes": ["Charges from +1 to −1 were calculated, in a supercell of 63 atoms whose images lie 9.7 Å apart. There, at one mean-value k-point, away from Γ, VASP relaxed eleven defect structures with PBEsol, and then, with r²SCAN+rVV10, the best at each charge that the defect held. A relaxation stops, often at its first step in the second functional, once it is predicted to gain under 4 meV more in the first or 8 meV in the second, and that gain is counted. One that runs out of steps may have up to 50 meV left. The size correction (after Kumagai and Oba) uses a static permittivity of 5.6 to 16.9 by axis. Of two sites it is on the one that is lowest at a charge of −1, by 0.06 eV in PBEsol. Its other charges were started only there, and on another site its levels may differ.", "VASP then ran HSE06 on four of the defect's structures and on the perfect cell, with the atoms held. Those are the states that were stable in r²SCAN or might become so, and the hybrid hasn't tested any other charge. The valence-band top is the perfect cell's highest level, moved by r²SCAN's step from its k-point to the true top, and the gap of 2.3 eV is HSE06's by our DFT code. These values leave out spin–orbit coupling, which hardly changes the ground state's gap.", "The 4f electrons of Sm are held in the core, so any band edge, level or trapping that they would bring is left out.", "This Sm has no valence electron left to give once the defect's charge is −1, so at +1 the further holes are on the host's atoms. Only the nearest neighbours are listed, so longer bonds may be left out.", "The remaining notes are on the crystal's structure and ground state.", "The gap in r²SCAN+rVV10 is typically 20 to 30% too narrow, by our tests."], "caution": "Some of these results are doubtful; see the notes after them.", "values": {"host_band_gap_eV": 2.27, "stable_charges": [1, 0, -1], "transition_levels": [{"charges": "+1/0", "above_valence_band_eV": 0.05, "below_conduction_band_eV": 2.22}, {"charges": "0/-1", "above_valence_band_eV": 0.5, "below_conduction_band_eV": 1.77}]}, "structure": {"cell": {"a": 3.661, "c": 53.699}, "sites": [["Sn", "3a", 0, 0, 0], ["Sn", "6c", 0, 0, 0.4445], ["S", "6c", 0, 0, 0.1385], ["S", "6c", 0, 0, 0.2494], ["S", "6c", 0, 0, 0.3606]], "relaxed_in": "r²SCAN+rVV10", "starting_structure": "a calculated one from the Materials Cloud three-dimensional crystals database, as copied in the data set Massive Atomic Diversity"}, "ground_state": {"method": "r²SCAN+rVV10", "program": "our DFT code", "energy_above_hull_meV_per_atom": 0, "magnetic_order": "none"}, "notes_on_the_results": {"notes": ["As the Fermi level rises through the gap, the defect's charge goes from +1 to 0, then −1. (+1/0) lies 0.05 eV above the valence-band top and 2.22 eV below the conduction-band bottom. (0/−1) lies 0.50 eV above the valence-band top and 1.77 eV below the conduction-band bottom.", "Counting from the valence-band top, the study from r²SCAN+rVV10's energies, in the same gap, has (+1/0) unsettled at 0.38 eV; (0/−1) at 0.69 eV. That study's energy at a charge of 0 isn't plain r²SCAN's, whose self-interaction tends to spread a carrier. The trapped hole's energy is taken from its orbital, as calculated in the same structure without that carrier. Not all of that study's levels are settled.", "At a charge of −1, it has 6 S at 2.73 to 2.83 Å, where Sn had 6 S at 2.57 Å, and lies 0.3 Å off the site. At a charge of 0, with one unpaired electron and 44% of the atoms' spin on two S, it has 6 S at 2.68 to 2.90 Å, where Sn had 6 S at 2.57 Å, and lies 0.6 Å off the site. At a charge of +1, it has 6 S at 2.68 to 2.94 Å, where Sn had 6 S at 2.57 Å, and lies 0.8 Å off the site.", "With self-interaction taken out, the study in r²SCAN traps a hole 0.69 eV from the valence-band top, at a charge of 0. Methods can differ by half an eV or more on such a carrier, even on one structure.", "The level (+1/0) lies so near the valence-band top that the charge +1 may not be stable."]}, "run_times": {"this_property": ["Our DFT code, r²SCAN single point, 2 runs (9 atoms): 4 s (49 k-points) and 8 s (200 k-points) on 4 vCPUs (AMD EPYC).", "Our DFT code, r²SCAN single point with band energies, 3 runs (9 atoms): from 6 s (49 k-points, bands at 28 k-points) to 8 s (49 k-points, bands at 39 k-points) on 4 vCPUs (AMD EPYC), summing to 21 s.", "Our DFT code, HSE06 single point with band energies (9 atoms, 49 k-points, bands at 2 k-points): 26 s on 16 vCPUs (AMD EPYC).", "Our DFT code, r²SCAN DFPT Γ-point phonons, permittivity and Born charges with their ground state (9 atoms, 100 k-points, further k-points of its own for the field's response): 23 s on 16 vCPUs (AMD EPYC).", "pydefect, finite-size charge corrections, 21 runs: 2 to 7 s each on 4 vCPUs, summing to 81 s.", "Its runs, timed or not, include those on the perfect crystal, and the semilocal search for the defect's structures."]}}